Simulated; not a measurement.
{"formula": "Fe3Pt2", "space_group": "P4/mmm", "property": "Raman spectrum", "method": {"name": "harmonic modes at Γ, from force constants by displacements in r²SCAN", "program": "The DFT code, with our own scripts for the modes and their symmetries", "known_error": "In our tests on 8 metals, half of 23 measured Raman lines were met within 2.1%, but three were 13 to 15% off."}, "notes": ["The lines' areas aren't calculated.", "Scattering by magnons is left out.", "The k-points can move a metal's low modes far: in our tests a denser mesh raised one by half in one metal, and made a large imaginary one real in another.", "Wavevectors q are in the reciprocal axes of the conventional cell.", "The values leave out spin–orbit coupling.", "The remaining notes are on the crystal's structure and ground state.", "r²SCAN puts the magnetic metals Cr, Fe and Co too low in energy beside many of their compounds, so one that has been made can seem unstable, most of all where that element is among its competing phases.", "r²SCAN can give a metal moments that are too large, or that the real one lacks, and can choose the wrong order."], "caution": "Some of these results are doubtful; see the notes after them.", "values": {"lines_allowed_by_symmetry": 8, "strongest_line_cm-1": null, "strongest_line_percent_of_area": null, "strongest_line_efficiency_1e-9_per_cm_per_sr": null, "total_efficiency_1e-9_per_cm_per_sr": null, "lines": [{"frequency_cm-1": 47, "symmetry": "Eg", "kinetic_energy_and_motion": "Pt 84%, Fe 16%"}, {"frequency_cm-1": 67, "symmetry": "Eg", "kinetic_energy_and_motion": "Pt 97%"}, {"frequency_cm-1": 69, "symmetry": "A1g", "kinetic_energy_and_motion": "Pt 84%, Fe 16%"}, {"frequency_cm-1": 109, "symmetry": "A1g", "kinetic_energy_and_motion": "Pt 98%"}, {"frequency_cm-1": 154, "symmetry": "Eg", "kinetic_energy_and_motion": "Fe 87%"}, {"frequency_cm-1": 184, "symmetry": "Eg", "kinetic_energy_and_motion": "Fe 93%"}, {"frequency_cm-1": 237, "symmetry": "A1g", "kinetic_energy_and_motion": "Fe 85%, Pt 15%"}, {"frequency_cm-1": 255, "symmetry": "A1g", "kinetic_energy_and_motion": "Fe 98%"}], "optical_modes_by_where_symmetry_allows_them": {"Raman": "4A1g + 4Eg", "infrared": "5A2u + 5Eu"}}, "structure": {"cell": {"a": 2.762, "c": 17.739}, "sites": [["Fe", "1a", 0, 0, 0], ["Fe", "1d", 0.5, 0.5, 0.5], ["Fe", "2g", 0, 0, 0.2076], ["Fe", "2g", 0, 0, 0.4126], ["Pt", "2h", 0.5, 0.5, 0.1032], ["Pt", "2h", 0.5, 0.5, 0.3131]], "relaxed_in": "r²SCAN", "starting_structure": "a guess, made by putting other elements into another crystal's structure, and relaxing or resizing it with learned potentials"}, "ground_state": {"method": "r²SCAN", "program": "dft", "energy_above_hull_meV_per_atom": 16, "magnetic_order": "ferromagnetic"}, "notes_on_the_results": {"notes": ["In r²SCAN the crystal has no gap, so any laser would be in resonance.", "Its harmonic spectrum, by frozen waves, has a mode of 64i cm⁻¹ at q = (1/4, 0, 1/2), so the crystal may distort at 0 K, and all of this is for the undistorted structure. r²SCAN can invent an imaginary mode in a magnetic metal: in our test it gave a stable ferromagnet (hcp Co) a large one, in two programs."]}, "run_times": {"this_property": ["r²SCAN finite-difference Γ-point phonons with their ground state (10 atoms, 676 k-points, spin-polarised): 8.1 min on 16 vCPUs (AMD EPYC)."]}}